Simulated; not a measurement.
{"formula": "Tl3Zn2PdF9", "space_group": "P-3m1", "property": "orbital make-up of the electronic states", "method": {"name": "r²SCAN, with Löwdin's projections of the states", "program": "our DFT code", "known_error": "In our tests on 61 crystals, our DFT code and VASP agreed within 0.05 eV on a centre and 1 point on a share nine times in ten, but another choice of orbitals often changes a share by 10 to 60% of itself, and typically moves a centre by 0.1 eV, or by 0.3 for an early metal's d and 0.7 for a metal's p."}, "notes": ["Our DFT code projects the states on free atoms' orbitals, made orthogonal by Löwdin's method, and our own script averages over energy, so counts and shares are approximate.", "A shell's centre is the mean energy of the middle 80% of its filled states, over all its element's atoms, and its marks are the means around their 10% and 90% points. Its count includes its share of the bonds, so a formally empty shell has one too.", "What a shell has below the lowest energy that is counted, as in the 2s bands of N, O and F, is left out, so its count can be short.", "In our tests against measurement (in arXiv:1505.05245 and arXiv:2007.11150), r²SCAN put the d states of Zn and Cd 1.6 to 3.2 eV too high.", "Energies are from the valence-band top, and states are counted down to −12 eV, or −17 for Tl 6s and Zn 3d. A shell may have gaps between its marks, so its centre is a mean and needn't be a level. Weight in a distant band can pull a mark far out, and the centre too.", "The shares of the highest filled and the lowest empty state are means over any states that are degenerate with them. Those within 0.3 eV can differ, since a flatter band nearby can outweigh that state.", "The rest of the states lies in shells that aren't named, such as most elements' outer s, or in no orbital, as between the atoms. Most metals' empty p shells aren't projected on, so their neighbours' counts and shares take in part of that weight.", "These states are calculated without spin–orbit coupling, which would split Tl 6p.", "The remaining notes are on the crystal's structure and ground state.", "r²SCAN can choose the wrong magnetic order, or give one to a crystal that really has none."], "caution": "The crystal's structure or ground state is in some doubt; see the notes after the results.", "values": {"filled_shells": {"Tl 6s": {"electrons_per_atom": 1.9, "centre_eV": -2.31, "lower_mark_eV": -5.4, "upper_mark_eV": -0.6}, "Tl 6p": {"electrons_per_atom": 0.5, "centre_eV": -3.81, "lower_mark_eV": -5.3, "upper_mark_eV": -2.0}, "Zn 3d": {"electrons_per_atom": 9.9, "centre_eV": -4.24, "lower_mark_eV": -5.8, "upper_mark_eV": -2.3}, "Pd 4d": {"electrons_per_atom": 8.3, "centre_eV": -1.78, "lower_mark_eV": -5.1, "upper_mark_eV": -0.4}, "F 2p": {"electrons_per_atom": 5.7, "centre_eV": -3.54, "lower_mark_eV": -5.6, "upper_mark_eV": -1.7}}, "shares_within_0.3_eV_of_the_valence_band_top_percent": {"Pd 4d": 46, "F 2p": 44, "Zn 3d": 7, "the rest": 3}, "shares_within_0.3_eV_of_the_conduction_band_bottom_percent": {"Pd 4d": 74, "F 2p": 19, "Zn 3d": 1, "Tl 6p": 1, "the rest": 5}, "shares_of_the_highest_filled_state_percent": {"F 2p": 48, "Pd 4d": 41, "Zn 3d": 9, "the rest": 2}, "shares_of_the_lowest_empty_state_percent": {"Pd 4d": 75, "F 2p": 16, "Tl 6p": 1, "the rest": 8}}, "structure": {"cell": {"a": 5.908, "c": 7.256}, "sites": [["Tl", "1a", 0, 0, 0], ["Tl", "2d", "1/3", "2/3", 0.337], ["Zn", "2d", "1/3", "2/3", 0.8432], ["Pd", "1b", 0, 0, 0.5], ["F", "3e", 0.5, 0, 0], ["F", "6i", 0.1731, 0.8269, 0.6769]], "relaxed_in": "r²SCAN", "starting_structure": "a calculated one from the Alexandria database"}, "ground_state": {"method": "r²SCAN", "program": "our DFT code", "energy_above_hull_meV_per_atom": 6, "magnetic_order": "antiferromagnetic"}, "notes_on_the_results": {"notes": ["The remaining notes are on the crystal's structure and ground state.", "A non-collinear magnetic order, of which none was calculated, is likely to be lower.", "Without a U, the gap in r²SCAN of a compound with moments on an open d shell can be several times too narrow."]}, "run_times": {"this_property": ["Our DFT code, r²SCAN single point with density of states (30 atoms, 5×5×5 k-mesh, 11×11×11 k-mesh for the density of states, spin-polarised): 5.0 min on 16 vCPUs (Intel Xeon)."]}}